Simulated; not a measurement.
{"series": "Ions by the loss of NMe2 from Al(NMe2)X2, in the gas", "what_changes": "the ligand X", "about": "These values are gathered from the members' own records, and the series may have further members that aren't given here. A pair of members is compared in the methods that have both. The methods disagree on it if two put it in opposite orders, each by more than any stated margin, and it's otherwise too close to tell if one is within that margin. Signs are counted likewise. A percentage is null where the mean size is within the margin. Agreement between methods doesn't show that they're right.", "quantities": [{"quantity": "the threshold at 0 K of dissociative attachment, with the electron on what is lost, in eV", "methods_and_checks": ["A threshold is the least energy that an electron has to bring for the parts at rest, with no barrier or resonance calculated, and a negative one means that the step gives out energy. Single points in PySCF, in a triple-zeta basis with diffuse functions (quadruple zeta for CCSD(T)), on ωB97X-D3(BJ) structures, with a shared spin–orbit shift and, unless the value is vertical, zero-point energy. A member may never have been made. Each ion has the lowest form that any start reached. Other isomers weren't searched for, and may lie lower. Thresholds of attachment aren't checked against measurements."], "members": [{"member": "e⁻ + AlH2(NMe2) → AlH2 + NMe2⁻ (X = H)", "ωB97M-V": 3.65, "PBE0-D3(BJ)": 3.44, "r²SCAN-D4": 3.37, "B2GP-PLYP-D3(BJ)": 3.62, "CCSD(T)": 3.62}, {"member": "e⁻ + AlMe2(NMe2) → AlMe2 + NMe2⁻ (X = Me)", "ωB97M-V": 3.68, "PBE0-D3(BJ)": 3.45, "r²SCAN-D4": 3.38, "B2GP-PLYP-D3(BJ)": 3.61, "CCSD(T)": 3.64}, {"member": "e⁻ + AlCl2(NMe2) → AlCl2 + NMe2⁻ (X = Cl)", "ωB97M-V": 3.58, "PBE0-D3(BJ)": 3.38, "r²SCAN-D4": 3.28, "B2GP-PLYP-D3(BJ)": 3.55, "CCSD(T)": 3.57}], "agreement": {"margin": 0.05, "all methods": {"on_each_member's_sign": {"agree": 3, "disagree": 0}, "on_each_pair's_order": {"agree": 1, "disagree": 0, "too_close_to_tell": 2}}, "PBE0-D3(BJ) against ωB97M-V": {"on_each_member's_sign": {"agree": 3, "disagree": 0}, "on_each_pair's_order": {"agree": 2, "disagree": 0, "too_close_to_tell": 1}, "mean_difference": -0.213, "mean_absolute_difference_as_percent_of_the_mean_size": 5.9, "mean_absolute_difference_in_changes_between_members_as_percent_of_their_mean_size": 30.0}, "r²SCAN-D4 against ωB97M-V": {"on_each_member's_sign": {"agree": 3, "disagree": 0}, "on_each_pair's_order": {"agree": 2, "disagree": 0, "too_close_to_tell": 1}, "mean_difference": -0.293, "mean_absolute_difference_as_percent_of_the_mean_size": 8.1, "mean_absolute_difference_in_changes_between_members_as_percent_of_their_mean_size": 20.0}, "B2GP-PLYP-D3(BJ) against ωB97M-V": {"on_each_member's_sign": {"agree": 3, "disagree": 0}, "on_each_pair's_order": {"agree": 2, "disagree": 0, "too_close_to_tell": 1}, "mean_difference": -0.0433, "mean_absolute_difference_as_percent_of_the_mean_size": 1.2, "mean_absolute_difference_in_changes_between_members_as_percent_of_their_mean_size": 40.0}, "CCSD(T) against ωB97M-V": {"on_each_member's_sign": {"agree": 3, "disagree": 0}, "on_each_pair's_order": {"agree": 1, "disagree": 0, "too_close_to_tell": 2}, "mean_difference": -0.0267, "mean_absolute_difference_as_percent_of_the_mean_size": 0.7, "mean_absolute_difference_in_changes_between_members_as_percent_of_their_mean_size": 30.0}}}, {"quantity": "the threshold at 0 K of dissociative ionisation, in eV", "methods_and_checks": ["A threshold is the least energy that an electron has to bring for the parts at rest, with no barrier or resonance calculated, and a negative one means that the step gives out energy. Single points in PySCF, in a triple-zeta basis with diffuse functions (quadruple zeta for CCSD(T)), on ωB97X-D3(BJ) structures, with a shared spin–orbit shift and, unless the value is vertical, zero-point energy. A member may never have been made. Each ion has the lowest form that any start reached. Other isomers weren't searched for, and may lie lower. The check that follows covers only the members that are marked as within it. On 16 measured thresholds of dissociative ionisation (of halomethanes, three hydrides and three carbonyls), ωB97M-V is off by a mean of 0.25 eV (2.1%), which passes the limit of 3% that was set beforehand, as do its trends."], "members": [{"member": "e⁻ + AlH2(NMe2) → AlH2⁺ + NMe2 + 2 e⁻ (X = H)", "ωB97M-V": 11.08, "PBE0-D3(BJ)": 11.06, "r²SCAN-D4": 11.05, "B2GP-PLYP-D3(BJ)": 11.14, "CCSD(T)": 11.23}, {"member": "e⁻ + AlMe2(NMe2) → AlMe2⁺ + NMe2 + 2 e⁻ (X = Me)", "ωB97M-V": 10.14, "PBE0-D3(BJ)": 10.05, "r²SCAN-D4": 10.04, "B2GP-PLYP-D3(BJ)": 10.18, "CCSD(T)": 10.32}, {"member": "e⁻ + AlCl2(NMe2) → AlCl2⁺ + NMe2 + 2 e⁻ (X = Cl)", "ωB97M-V": 11.78, "PBE0-D3(BJ)": 11.71, "r²SCAN-D4": 11.64, "B2GP-PLYP-D3(BJ)": 11.83, "CCSD(T)": 11.9}], "agreement": {"margin": 0.05, "all methods": {"on_each_member's_sign": {"agree": 3, "disagree": 0}, "on_each_pair's_order": {"agree": 3, "disagree": 0}}, "PBE0-D3(BJ) against ωB97M-V": {"on_each_member's_sign": {"agree": 3, "disagree": 0}, "on_each_pair's_order": {"agree": 3, "disagree": 0}, "mean_difference": -0.06, "mean_absolute_difference_as_percent_of_the_mean_size": 0.5, "mean_absolute_difference_in_changes_between_members_as_percent_of_their_mean_size": 4.3}, "r²SCAN-D4 against ωB97M-V": {"on_each_member's_sign": {"agree": 3, "disagree": 0}, "on_each_pair's_order": {"agree": 3, "disagree": 0}, "mean_difference": -0.09, "mean_absolute_difference_as_percent_of_the_mean_size": 0.8, "mean_absolute_difference_in_changes_between_members_as_percent_of_their_mean_size": 6.7}, "B2GP-PLYP-D3(BJ) against ωB97M-V": {"on_each_member's_sign": {"agree": 3, "disagree": 0}, "on_each_pair's_order": {"agree": 3, "disagree": 0}, "mean_difference": 0.05, "mean_absolute_difference_as_percent_of_the_mean_size": 0.5, "mean_absolute_difference_in_changes_between_members_as_percent_of_their_mean_size": 1.2}, "CCSD(T) against ωB97M-V": {"on_each_member's_sign": {"agree": 3, "disagree": 0}, "on_each_pair's_order": {"agree": 3, "disagree": 0}, "mean_difference": 0.15, "mean_absolute_difference_as_percent_of_the_mean_size": 1.4, "mean_absolute_difference_in_changes_between_members_as_percent_of_their_mean_size": 3.7}}}, {"quantity": "the threshold at 0 K of dissociative attachment, with the electron on what remains, in eV", "methods_and_checks": ["A threshold is the least energy that an electron has to bring for the parts at rest, with no barrier or resonance calculated, and a negative one means that the step gives out energy. Single points in PySCF, in a triple-zeta basis with diffuse functions (quadruple zeta for CCSD(T)), on ωB97X-D3(BJ) structures, with a shared spin–orbit shift and, unless the value is vertical, zero-point energy. A member may never have been made. Each ion has the lowest form that any start reached. Other isomers weren't searched for, and may lie lower. Thresholds of attachment aren't checked against measurements."], "members": [{"member": "e⁻ + AlH2(NMe2) → AlH2⁻ + NMe2 (X = H)", "ωB97M-V": 3.01, "PBE0-D3(BJ)": 2.85, "r²SCAN-D4": 2.84, "B2GP-PLYP-D3(BJ)": 3.15, "CCSD(T)": 3.01}, {"member": "e⁻ + AlMe2(NMe2) → AlMe2⁻ + NMe2 (X = Me)", "ωB97M-V": 3.22, "PBE0-D3(BJ)": 3.08, "r²SCAN-D4": 3.06, "B2GP-PLYP-D3(BJ)": 3.27, "CCSD(T)": 3.17}, {"member": "e⁻ + AlCl2(NMe2) → AlCl2⁻ + NMe2 (X = Cl)", "ωB97M-V": 1.62, "PBE0-D3(BJ)": 1.55, "r²SCAN-D4": 1.6, "B2GP-PLYP-D3(BJ)": 1.77, "CCSD(T)": 1.73}], "agreement": {"margin": 0.05, "all methods": {"on_each_member's_sign": {"agree": 3, "disagree": 0}, "on_each_pair's_order": {"agree": 3, "disagree": 0}}, "PBE0-D3(BJ) against ωB97M-V": {"on_each_member's_sign": {"agree": 3, "disagree": 0}, "on_each_pair's_order": {"agree": 3, "disagree": 0}, "mean_difference": -0.123, "mean_absolute_difference_as_percent_of_the_mean_size": 4.7, "mean_absolute_difference_in_changes_between_members_as_percent_of_their_mean_size": 5.6}, "r²SCAN-D4 against ωB97M-V": {"on_each_member's_sign": {"agree": 3, "disagree": 0}, "on_each_pair's_order": {"agree": 3, "disagree": 0}, "mean_difference": -0.117, "mean_absolute_difference_as_percent_of_the_mean_size": 4.5, "mean_absolute_difference_in_changes_between_members_as_percent_of_their_mean_size": 9.4}, "B2GP-PLYP-D3(BJ) against ωB97M-V": {"on_each_member's_sign": {"agree": 3, "disagree": 0}, "on_each_pair's_order": {"agree": 3, "disagree": 0}, "mean_difference": 0.113, "mean_absolute_difference_as_percent_of_the_mean_size": 4.3, "mean_absolute_difference_in_changes_between_members_as_percent_of_their_mean_size": 6.3}, "CCSD(T) against ωB97M-V": {"on_each_member's_sign": {"agree": 3, "disagree": 0}, "on_each_pair's_order": {"agree": 3, "disagree": 0}, "mean_difference": 0.02, "mean_absolute_difference_as_percent_of_the_mean_size": 2.0, "mean_absolute_difference_in_changes_between_members_as_percent_of_their_mean_size": 10.0}}}]}